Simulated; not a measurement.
{"formula": "Pd6Ag5Sb", "space_group": "Immm", "property": "electric field gradients and quadrupole couplings", "method": {"name": "r²SCAN", "program": "our DFT code", "known_error": "In our tests on 74 crystals, 83 quadrupole couplings of various elements lay typically 10% from the measured ones, and within 25% four times in five, though small ones can be far off."}, "notes": ["The gradients are for atoms at rest. Vzz is the tensor's principal value of largest size. A coupling is the size of eQVzz/h, for the isotope's tabulated quadrupole moment Q (Stone, IAEA, INDC(NDS)-0833, 2021). A site's number counts its element's sites in the structure's order.", "Spin–orbit coupling is left out, which can move the gradients at and beside Sb. In our tests it moved some heavy elements' by next to nothing, and Bi's in Bi₂Se₃ by over half."], "caution": "Some of these results are doubtful; see the notes after them.", "structure": {"cell": {"a": 4.306, "b": 7.183, "c": 12.705}, "sites": [["Pd", "4g", 0, 0.2744, 0], ["Pd", "8l", 0, 0.2357, 0.3393], ["Ag", "2b", 0, 0.5, 0.5], ["Ag", "4i", 0, 0, 0.1594], ["Ag", "4j", 0.5, 0, 0.3142], ["Sb", "2c", 0.5, 0.5, 0]], "relaxed_in": "r²SCAN", "starting_structure": "a calculated one from the Alexandria database"}, "values": {"sites": {"Pd1": {"Vzz_1e21_V_per_m2": -4.26, "asymmetry": 0.23, "isotope": "105Pd", "quadrupole_coupling_size_MHz": 68.0, "highest_NQR_line_MHz": 20.2}, "Pd2": {"Vzz_1e21_V_per_m2": 4.22, "asymmetry": 0.24, "isotope": "105Pd", "quadrupole_coupling_size_MHz": 67.3, "highest_NQR_line_MHz": 20.0}, "Ag1": {"Vzz_1e21_V_per_m2": -1.46, "asymmetry": 0.55}, "Ag2": {"Vzz_1e21_V_per_m2": null}, "Ag3": {"Vzz_1e21_V_per_m2": 2.44, "asymmetry": 0.18}, "Sb": {"Vzz_1e21_V_per_m2": -6.42, "asymmetry": 0.6, "Vzz_axis": "along b", "isotope": "121Sb", "quadrupole_coupling_size_MHz": 84.3, "highest_NQR_line_MHz": 23.8}}}, "ground_state": {"method": "r²SCAN", "program": "our DFT code", "energy_above_hull_meV_per_atom": 0, "magnetic_order": "none"}, "notes_on_the_results": {"notes": ["In 10²¹ V/m², Vzz comes out as −0.34 (asymmetry 0.28) at Ag2. That isn't given as a value, since it changes much with the k-points.", "At Sb, a coarser mesh of k-points changes the gradient by 10%.", "By Löwdin's projections, Sb's p orbital along the axis of Vzz holds 1.12 electrons, and the two across it 1.07 each on average. These counts move charge from anions to cations, so they compare only between sites with like neighbours, and to about 0.03 electron. In our tests an imbalance of under 0.2 electron followed the gradient poorly.", "The gradient at Pd1 and Pd2 is what is left of large parts that cancel. In our repeats of gradients over 0.3 × 10²¹ V/m² that passed our other checks, our DFT code's and VASP's sizes differed by over a quarter at 3 of 36 sites of Pd and 12 of 55 of Pt.", "At Pd1, Pd2, Ag1 and Ag3, a coarser mesh of k-points may change the gradient by up to a quarter, or by 0.04 × 10²¹ V/m² where it is small."]}, "run_times": {"this_property": ["Our DFT code, r²SCAN single point with electric field gradients, 2 runs (12 atoms): 12 s (960 k-points) and 14 s (480 k-points) on 16 vCPUs (AMD EPYC).", "Our DFT code, r²SCAN single point (12 atoms, 480 k-points): 15 s on 16 vCPUs (AMD EPYC).", "Together these used 11 vCPU-minutes."]}}